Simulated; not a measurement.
{"formula": "CoAsS", "space_group": "P2_13", "property": "large polarons", "method": {"name": "r²SCAN, by Fröhlich's model and Feynman's solution of it, from the band masses, the Born charges and the vibrations at Γ", "program": "dft", "known_error": "In our tests on six simple semiconductors and halides, the electrons' coupling lay within 20% of the value that follows from measurements in five (listed by Devreese, arXiv:cond-mat/0004497) and was half of it in CuCl (whose measured phonon we took from memory), and holes, edges of d or f bands and compounds of Pb, Bi or Po weren't tested."}, "notes": ["Spin–orbit coupling is left out. Where an edge is made of the levels of As, other than s levels, it can change that carrier's mass severalfold, and the other values change with the mass.", "Masses are in electron masses, at the polar phonons' energy from each band edge, and α is the Fröhlich coupling. The model leaves out short-range forces, which can trap a carrier whatever its α.", "Here k is in the reciprocal vectors of the cell that is given.", "The remaining notes are on the crystal's structure and ground state.", "A real form can lie above another if it is made at high pressure or temperature. DFT can also misrank two forms, as r²SCAN puts rutile above anatase, and hcp Co above bcc.", "The gap in r²SCAN is typically 20 to 30% too narrow, by our tests."], "caution": "Some of these results are doubtful; see the notes after them.", "structure": {"cell": {"a": 5.561}, "sites": [["Co", "4a", 0.0065, 0.0065, 0.0065], ["As", "4a", 0.3798, 0.3798, 0.3798], ["S", "4a", 0.6176, 0.6176, 0.6176]], "relaxed_in": "r²SCAN", "starting_structure": "a calculated one from the Materials Project"}, "values": {"electron_frohlich_coupling": 0.359, "electron_polaron_binding_meV": 14, "electron_polaron_mass_m_e": 4.1, "hole_frohlich_coupling": 0.131, "hole_polaron_binding_meV": 5.2, "hole_polaron_mass_m_e": 0.53, "mean_longitudinal_polar_phonon_meV": 39}, "ground_state": {"method": "r²SCAN", "program": "dft", "energy_above_hull_meV_per_atom": 12, "magnetic_order": "none"}, "notes_on_the_results": {"notes": ["ε∞ is 18.80 and ε₀ is 22.9, and 1/ε∞ − 1/ε₀, as a mean over directions, is 0.00954. The longitudinal polar modes that screen most lie between 36 and 46 meV.", "Electrons, at a point near k = (0.11, 0, 0): the conductivity mass is 3.9, and α uses ⟨√m⟩² = 4.1. Summed over the polar modes, α is 0.36, and with a mean phonon of 39 meV the length √(ħ/2mω) is 4.9 Å. The polaron is bound by 14.2 meV, and its mass is 4.1. So heavy a carrier, with so short a length, may really be a small polaron, which this model doesn't describe. Another valley at a point near k = (0.47, 0.47, 0.47), 0.13 eV further from the gap, is left out.", "Holes, at a point near k = (0.36, 0, 0.34): the conductivity mass is 0.52, and α uses ⟨√m⟩² = 0.54. Summed over the polar modes, α is 0.13, and with a mean phonon of 39 meV the length √(ħ/2mω) is 13.4 Å. The polaron is bound by 5.2 meV, and its mass is 0.53.", "With so narrow a calculated gap, ε∞ and a light band's mass can be far off, and the polarons' values with them.", "The remaining notes are on the crystal's structure and ground state.", "The crystal lies 12 meV per atom above another structure of this formula, one from the Materials Project in space group Pmn2_1."]}, "run_times": {"this_property": ["r²SCAN DFPT Γ-point phonons, permittivity and Born charges with their ground state (12 atoms, 128 k-points, further k-points of its own for the field's response): 57 s on 16 vCPUs (Intel Xeon).", "r²SCAN single point with band energies, 6 runs (12 atoms, 54 k-points): from 4 s (bands at 1 k-point) to 27 s (bands at 99 k-points) on 4 vCPUs (AMD EPYC), summing to 54 s.", "r²SCAN single point with band energies (12 atoms, 54 k-points, bands at 197 k-points): 16 s on 16 vCPUs (AMD EPYC).", "Together these used 23 vCPU-minutes."]}}